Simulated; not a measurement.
{"formula": "Y2ScMg", "space_group": "P4/mmm", "property": "magnetic moments under pressure", "method": {"name": "r²SCAN, from cells of slightly less and more volume with the shape and atoms relaxed, at 0 K", "program": "dft", "known_error": "In our tests of r²SCAN on three strongly magnetic metals, the net moment's fall with pressure was within 12% of the measured one in two of them, but three times too small in YFe₂, and in 29 crystals whose d ln m/d ln V was 1 or more, another meta-GGA found no magnetic order in half, and typically differed by a factor of two in the rest."}, "notes": ["The remaining notes are on the crystal's structure and ground state.", "r²SCAN can give a metal moments that are too large, or that the real one lacks, and can choose the wrong order."], "values": {"log_moment_slope_with_log_volume": 1.43, "hydrostatic_bulk_modulus_GPa": 43.0}, "structure": {"cell": {"a": 3.657, "c": 8.558}, "sites": [["Y", "2g", 0, 0, 0.2554], ["Sc", "1c", 0.5, 0.5, 0], ["Mg", "1d", 0.5, 0.5, 0.5]], "relaxed_in": "r²SCAN", "starting_structure": "a calculated one from the Alexandria database"}, "ground_state": {"method": "r²SCAN", "program": "dft", "energy_above_hull_meV_per_atom": 44, "magnetic_order": "ferromagnetic"}, "notes_on_the_results": {"notes": ["With 2% less and more volume (steps of 0.02 in ln V), and the shape and atoms relaxed, in the same magnetic order, the pressure changes by +0.89 and −0.83 GPa, which is a bulk modulus of 43.0 GPa. Each 1% of volume changes a by 0.23% and c by 0.54%.", "The integral of the spin density's size, which is 0.37 μB per atom, changes by −2.55% when squeezed and by +3.15% when stretched, so d ln m/d ln V is 1.43. The net moment changes by −0.020 and +0.032 μB per formula unit."]}, "run_times": {"this_property": ["r²SCAN relaxation in a fixed cell, 5 runs (4 atoms, 1,960 k-points, spin-polarised): from 10 s to 25 s (both of those: 1 step) on 16 vCPUs, summing to 79 s."]}}